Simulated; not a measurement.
{"formula": "Mn13Fe2", "space_group": "P-1", "property": "altermagnetism and spin splitting", "method": {"name": "r²SCAN", "program": "dft", "known_error": "Its classing of a given order agreed with a second analysis for all 137 antiferromagnets in our tests, so it is as sure as the calculated order and structure."}, "notes": ["These values belong to the calculated collinear order, which may well not be the real one, and another order would have others.", "The remaining notes are on the crystal's structure and ground state.", "r²SCAN puts the magnetic metals Cr, Fe and Co too low in energy beside many of their compounds, so one that has been made can seem unstable, most of all where that element is among its competing phases.", "r²SCAN can give a metal moments that are too large, or that the real one lacks, and can choose the wrong order.", "r²SCAN's large moments on Mn made several metals' volumes over 5% too large in our tests."], "caution": "The crystal's structure or ground state is in some doubt; see the notes after the results.", "structure": {"cell": {"a": 6.607, "b": 5.088, "c": 8, "alpha": 114.37, "beta": 120.25, "gamma": 78.71}, "sites": [["Mn", "1a", 0, 0, 0], ["Mn", "2i", 0.0733, 0.4633, 0.3344], ["Mn", "2i", 0.1287, 0.9347, 0.664], ["Mn", "2i", 0.1937, 0.3989, -0.0032], ["Mn", "2i", 0.3328, 0.3354, 0.6711], ["Mn", "2i", 0.3969, 0.8011, 1.0025], ["Mn", "2i", 0.4676, 0.2745, 0.3313], ["Fe", "2i", 0.2961, 0.8827, 0.3533]], "relaxed_in": "r²SCAN", "starting_structure": "a calculated one from the Alexandria database"}, "values": {"is_altermagnet": false, "largest_spin_moment_within_a_sphere_μB": 3.71}, "ground_state": {"method": "r²SCAN", "program": "dft", "energy_above_hull_meV_per_atom": 40, "magnetic_order": "antiferromagnetic"}, "notes_on_the_results": {"notes": ["In the calculated order, spins are parallel out to 2.55 Å, and opposed in all of the Mn4–Mn4 pairs at 2.58 Å and in all of the Mn3–Mn3 pairs at 2.59 Å. An element's sites are numbered as they come in the structure. The real crystal's pattern can be another.", "It isn't an altermagnet, since a translation takes one spin's atoms to the other's, which makes the two spins' bands the same at every k-point. None of the orders that were searched is one.", "The remaining notes are on the crystal's structure and ground state.", "The crystal's relaxation moved far from the starting structure."]}}